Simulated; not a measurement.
{"title": "Electromigration: the electrons' wind on Si as it jumps into a vacancy of LuSi", "method": "Plane-wave PAW DFT, at 570 eV with a Fermi–Dirac smearing of 0.1 eV and no spin–orbit coupling, in a cell of 128 sites at the cold lattice. r²SCAN relaxed this named jump's ends, from shaken starts, and its path, by a nudged elastic band of five images that also tried three routes to the side, and searched its start and top for lower electronic states. Other routes through the crystal weren't searched here. On a spline through that band, and with no further relaxation, 9 images (half of them by symmetry) gave self-consistent Hamiltonians on 4×4×4 k-points, which the program projected on s, p and d orbitals on 2×2×2. The highest energy is that of a parabola through the top three. The wind is from our own script, and not from that program. It sets each Hamiltonian into the infinite crystal, solves for the scattered waves at the Fermi level (broadened by 0.06 eV) to all orders, fills them as a current would with one relaxation time for all, and sums their work on the atom and its yielding neighbours. Between images it interpolates the Hamiltonians by a cubic, and takes more points of that wherever the force peaks. PBEsol, RPBE and LAK take the same path, scaled to each one's own volume of the crystal, and start from the same spin state. This is a jump in the bulk, whereas atoms in a thin line mostly move along its boundaries and faces. LAK's energies aren't given.", "our tests": "From cells of 64 sites to ones of 108 or 125, r²SCAN's K changed by 1 to 11% for the own atoms of Al, Cu and Mo, by 9 µΩ·cm (over half of a value near zero) for Rh's, and by 40% for Ni in NiAl. From about 100 sites to twice as many, it changed by 7% for that jump and by 4% for one of Al in CuAl2. Twice as many images changed it by 2% or less for Mn in Cu and Nb in Al3Nb, by 3 and 12 µΩ·cm (17% and nearly all, of values near zero) for Ir in IrAl and Rh in RhSi, and by 6 to 48% for Co in Cu, Rh, Ir, W and Co2Si, whose electronic state seems to switch on the way. A band of 11 images changed it by at most 5% in five crooked jumps, and twice the broadening raised Mo's by 11%. On unrelaxed jumps in PBEsol, a rough second route through the program's own linear response gave the force at the top within about 15% in Cu and Al and 35% in Mo. The single relaxation time is untested, and matters most where electrons and holes nearly cancel.", "lab check": "This method missed its lab check. Against 14 firmly measured effective charges times resistivities, nearly all in noble or simple metals, the main method had the wrong sign in 1 (sodium, whose cold cell distorted), and erred by a factor of 1.7 on average, with a wrong sign counted as tenfold. Against 14 less certain ones it had the wrong sign in 4, and the factor was 3.3. In transition metals its sign was wrong in 3 of 4. Most measurements include the direct force, and laboratories differ severalfold. We found none for Ru, Mo, Rh, Ir, W or a compound.", "host": {"formula": "LuSi", "structure": "CrB type", "space group": "Cmcm (63)", "a, b and c in r²SCAN, Å": [4.134, 10.233, 3.75]}, "jump": {"sites": "from the Si site to another", "length, Å": 2.47, "in units of a, b and c": [0.0, 0.16, -0.5], "its path, in r²SCAN": "With its copies this jump leads only along chains. By itself it then carries matter only that way, so K along the jump needn't be that of the drift."}, "result": {"about": "K is the current's work over the whole jump, divided by the jump's length, the charge e and the current density. It's negative where the atom is pushed along the electrons' flow, towards the anode, and K over the metal's resistivity is the wind's part of this jump's effective charge Z*. The field's direct force isn't in it. An element's measured Z* combines all the jumps that carry it through the crystal, and a solute's also has the flow of vacancies around it.", "the wind's coefficient K, in µΩ·cm, for a current along the jump": {"r²SCAN": 87, "PBEsol": 70, "RPBE": 52, "LAK": 86}, "K with the Fermi level 0.05 eV lower and higher, in r²SCAN": [77, 102], "direction": "As calculated, with the current along the jump, the wind pushes it against the electrons' flow in each method, and their range is 47% of their mean. K's real sign may be the opposite, since this method often had the wrong sign against the few, uncertain measurements in transition metals.", "K for other currents, over the jump's length in their direction, in r²SCAN": {"along b": 172, "along c": 25}, "the size of its mean force at 10 MA/cm², in r²SCAN, eV/µm": 0.087, "the highest energy over the start, with no current, eV": {"r²SCAN": 0.83, "PBEsol": 0.72, "RPBE": 0.74}, "rates": {"about": "The common logarithm of (kT/h) exp(−E/kT), per second, for this jump once the vacancy is there, with the highest energy as E. The prefactor is assumed, so it may be a power of ten or two off. In our tests, larger cells changed such barriers by up to 7%, or by up to about 2.5 powers of ten at 105 °C.", "105 °C": {"r²SCAN": 1.8, "PBEsol": 3.3, "RPBE": 3.0}, "400 °C": {"r²SCAN": 6.9, "PBEsol": 7.8, "RPBE": 7.6}}}, "along the path, in r²SCAN": {"the atom's progress along the jump at each image, Å": [0.03, 0.28, 0.58, 0.91, 1.24, 1.56, 1.89, 2.2, 2.44], "energy at each image, eV": [0.0, 0.13, 0.42, 0.71, 0.83, 0.71, 0.42, 0.13, 0.0], "K in each stretch between images, µΩ·cm": [-135, 116, 192, 130, 130, 192, 116, -136], "its nearest atoms in r²SCAN, Å": {"at the start": ["1 Si at 2.45", "2 Lu at 2.84", "2 Lu at 2.85", "1 Lu at 2.90"], "at the top": ["4 Lu at 2.79", "2 Si at 2.82"]}, "the whole defect's resistivity, µΩ·cm per at.%": {"by our script, with Ziman's formula, along the jump": {"at the start": 37.5, "at the middle image": 44.7}, "at the start, as a mean over directions": {"by that formula": 73.3, "by the program's own solver, in r²SCAN": 60.5}}}, "series": ["The electrons' wind on the host atoms in conductors for wiring"], "structures, in r²SCAN": {"crystal": {"primitive vectors, Å": [[0.0, 0.0, -3.7496], [-4.1341, 0.0, 0.0], [-2.0671, 5.1165, 0.0]], "atoms, Å": ["Lu -4.1341 1.4368 -2.8122", "Lu -2.0671 3.6797 -0.9374", "Si -4.1341 4.3125 -2.8122", "Si -2.0671 0.804 -0.9374"], "supercell, in primitive vectors": [[4, 0, 0], [-2, -1, -2], [-2, 3, -2]]}, "the jump's two sites, Å": [[-4.1341, 4.3125, -2.8122], [-4.1341, 5.9205, -4.687]], "the atom and its nearest at the start, from its first site": ["Si -0.001 0.044 0.003", "Si 0 1.592 1.897", "Lu 2.029 -0.621 -1.875", "Lu -2.03 -0.624 -1.875", "Lu -2.041 -0.635 1.872", "Lu 2.042 -0.635 1.873", "Lu 0 -2.858 0.003", "Lu -2.023 2.242 0.015", "Lu 2.023 2.242 0.017", "Si -0.001 0.044 -3.753", "Si 0 -0.005 3.777", "Si -4.123 0 -0.001", "Si 4.122 0.001 -0.001", "Si -2.066 -3.507 -1.875", "Si 2.066 -3.507 -1.875", "Si -2.068 -3.513 1.878", "Si 2.067 -3.514 1.879", "Lu 0 -2.858 -3.753", "Si -4.079 1.604 -1.875", "Si 4.08 1.604 -1.875"], "the atom and its nearest at the top, from its first site": ["Si 0 0.804 -0.937", "Lu -2.156 2.285 0.036", "Lu 2.156 -0.677 -1.911", "Lu -2.156 -0.679 -1.911", "Lu 2.156 2.287 0.036", "Si 0.001 1.596 1.767", "Si -0.001 0.012 -3.642", "Lu 2.031 2.206 -3.701", "Lu -2.032 2.206 -3.701", "Lu -2.032 -0.598 1.826", "Lu 2.033 -0.598 1.827", "Lu 0 -2.846 -0.028", "Lu 0 4.454 -1.847", "Si 4.148 0.009 0.004", "Si -4.148 1.599 -1.879", "Si 4.149 1.599 -1.879", "Si -4.149 0.009 0.004", "Lu 0 4.496 1.884", "Lu 0 -2.888 -3.759", "Si 0 1.592 -5.587", "Si 0 0.016 3.712"]}, "run_times": ["r²SCAN relaxation of the perfect crystal (4 atoms): 30 s on 8 vCPUs (AMD EPYC).", "r²SCAN relaxations and nudged elastic band in the DFT code, in which at least one calculation stopped for want of memory (127 atoms): 4,413 s on 16 vCPUs (Intel Xeon 6975P-C).", "r²SCAN relaxations and nudged elastic band in the DFT code (127 atoms): 321 s on one H100.", "r²SCAN single points along a jump, with their models in local orbitals, in the DFT code (127 atoms): 2,274 s on 32 vCPUs (AMD EPYC).", "PBEsol stresses of the perfect crystal, for its volume, in the DFT code (4 atoms): 55 s on 8 vCPUs (AMD EPYC).", "PBEsol single points along a jump, with their models in local orbitals, in the DFT code (127 atoms): 2,624 s on 32 vCPUs (AMD EPYC).", "RPBE stresses of the perfect crystal, for its volume, in the DFT code (4 atoms): 52 s on 8 vCPUs (AMD EPYC).", "RPBE single points along a jump, with their models in local orbitals, in the DFT code (127 atoms): 2,854 s on 32 vCPUs (AMD EPYC).", "LAK stresses of the perfect crystal, for its volume, in the DFT code (4 atoms): 60 s on 8 vCPUs (AMD EPYC).", "LAK single points along a jump, with their models in local orbitals, in the DFT code (127 atoms): 2,450 s on 32 vCPUs (AMD EPYC).", "r²SCAN residual resistivity in the DFT code (127 atoms): 709 s on 16 vCPUs (Intel Xeon)."]}